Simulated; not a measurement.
{"material": "amorphous As₄₀In₉Se₅₁", "nominal_atomic_percent": {"As": 40.0, "In": 9.0, "Se": 51.0}, "how_its_cells_were_made": "A learned potential (a NEP) cooled 6 melts of about 100 atoms (starting temperature 1200 K) at 0.7 K/ps, under 0.3 GPa, and another, PET-MAD, annealed them. VASP, in r²SCAN+rVV10 without spin, then relaxed each glass's atoms and volume at 0 K. The melts were cooled under a load, which was chosen to bring six trial glasses near their measured densities. So fast a quench leaves more disorder than a real glass has, and the composition may really crystallise or unmix.", "cell": "Number 2 of 6. One cell's values scatter about the glass's.", "atoms_in_the_cell": {"As": 41, "In": 9, "Se": 52}, "structure": {"method": "A learned potential's quench, last relaxed in r²SCAN+rVV10 by our DFT code.", "cubic_cell_side_angstrom": 14.171, "positions_angstrom": {"As": [[11.96, 0.94, 5.88], [12.11, 9.14, 7.8], [0.84, 13.17, 6.21], [2.87, 8.54, 12.56], [10.48, 11.49, 0.27], [3.34, 2.43, 2.7], [8.84, 8.64, 12.42], [8.45, 4.92, 1.66], [13.3, 3.58, 7.69], [12.86, 8.88, 5.31], [3.16, 8.19, 8.28], [1.63, 8.97, 3.16], [10.05, 4.65, 10.17], [8.34, 6.69, 5.32], [2.27, 1.91, 8.54], [0.31, 11.11, 3.13], [5.41, 10.6, 10.88], [11.49, 6.75, 7.62], [9.99, 0.48, 2.36], [0.07, 2.42, 9.71], [4.96, 2.05, 5.37], [13.99, 11.47, 9.84], [10.81, 0.79, 9.3], [2.76, 9.67, 0.87], [11.68, 6.68, 5.09], [5.16, 9.29, 7.32], [9.84, 6.3, 12.69], [4.6, 0.45, 10.59], [8.1, 12.66, 10.78], [10.92, 3.14, 8.37], [6.38, 14.11, 13.69], [10.68, 11.76, 5.88], [8.58, 10.28, 1.31], [7.41, 8.14, 3.52], [9.71, 9.08, 3.14], [8.94, 13.95, 7.97], [6.37, 8.26, 10.25], [7.33, 1.88, 0.82], [8.73, 10.49, 4.96], [6.0, 0.22, 4.07], [9.7, 14.02, 5.6]], "In": [[13.05, 4.84, 12.23], [7.38, 3.84, 7.57], [13.75, 10.35, 13.04], [13.69, 2.02, 1.09], [2.29, 2.16, 12.67], [1.78, 5.68, 0.95], [5.56, 10.84, 3.76], [1.32, 5.87, 5.26], [4.73, 5.3, 5.17]], "Se": [[7.74, 12.06, 2.64], [12.62, 14.13, 8.03], [13.57, 5.85, 8.43], [3.71, 6.57, 13.63], [0.61, 7.91, 12.57], [0.16, 0.77, 13.13], [6.02, 1.65, 7.48], [3.1, 6.15, 3.32], [6.49, 3.59, 4.31], [1.57, 11.31, 11.43], [7.39, 0.67, 11.61], [11.94, 9.66, 0.66], [9.69, 3.48, 6.38], [10.28, 6.29, 0.86], [1.08, 2.02, 3.17], [4.85, 10.6, 1.23], [0.13, 7.6, 2.01], [14.03, 9.05, 9.15], [2.92, 4.85, 6.99], [9.84, 11.71, 8.17], [0.95, 8.5, 5.7], [1.69, 1.28, 6.27], [1.07, 4.26, 10.97], [5.25, 12.69, 5.56], [6.52, 6.31, 6.93], [9.35, 0.78, 0.06], [7.2, 11.22, 12.46], [13.25, 13.56, 4.6], [3.47, 3.42, 0.51], [4.32, 0.23, 2.27], [13.2, 5.0, 4.52], [3.9, 7.26, 10.36], [9.18, 8.57, 6.57], [4.41, 8.87, 5.1], [7.82, 3.84, 10.15], [11.46, 12.75, 2.08], [6.71, 6.61, 1.84], [11.87, 7.14, 11.83], [8.92, 8.72, 10.1], [12.13, 11.52, 11.31], [2.11, 12.05, 4.47], [4.05, 13.87, 12.84], [6.57, 7.81, 12.58], [4.25, 2.77, 11.01], [13.56, 4.64, 0.61], [11.06, 3.2, 11.79], [11.57, 2.23, 2.66], [3.47, 10.59, 8.48], [6.3, 12.08, 9.24], [7.44, 4.0, 13.84], [1.26, 11.61, 0.88], [2.36, 14.0, 9.71]]}}, "density": {"method": "The volume that VASP's r²SCAN+rVV10 gave after the learned potential's quench.", "known_error": "It was about 4% under the measured density in 32 chalcogenide glasses and films.", "g_per_cm3": 4.79}, "thermal_conductivity": {"method": "Calculated by the harmonic theory of Allen and Feldman, in r²SCAN+rVV10 without spin, by our plane-wave PAW DFT code. That relaxed the cell's atoms again at its volume, to 0.003 eV/Å, and found its force constants by perturbation theory, at 300 eV and Γ. They were interpolated to 4×4×4 wavevectors. The long-ranged forces of the Born charges are left out in this cell, where the filled and empty levels at that k-point, which may be a defect's, lie within 0.5 eV, and the levels there are smeared by 0.05 eV. A mode's diffusivity sums its couplings to the others by the heat flux, and we gave that sum's delta function a Gaussian's standard deviation of 0.39 meV, which is four spacings of the lower half of the modes. The modes have Bose–Einstein statistics, and the structure is frozen at every temperature. Anharmonicity, the long free paths of sound waves, any electrons' heat and a film's interfaces are left out.", "known_error": "It usually reads low, and it failed its check on changes. For about 35 chalcogenide glasses and films at room temperature, it gave a median of about 0.75 of the measured value, and 0.6 to 1.15 for eight in ten. Most bulk selenides read about 0.7, as did Ge₂Sb₂Te₅, the best-measured film, while one laboratory's films and two Te-rich glasses mostly read high. It followed the changes among bulk Ge–Ga–Se glasses, but among like tellurides it did worse than assuming none. Other temperatures are unchecked, and many such glasses soften or crystallise below 600 K.", "at_300_k_w_per_m_k": 0.162, "along_x_y_and_z_at_300_k_w_per_m_k": [0.164, 0.159, 0.163], "by_temperature_w_per_m_k": {"100 K": 0.147, "150 K": 0.156, "200 K": 0.159, "250 K": 0.161, "300 K": 0.162, "400 K": 0.163, "500 K": 0.163, "600 K": 0.164}}, "run_times": ["r²SCAN+rVV10 relaxation, perturbation theory and Allen–Feldman sums in our DFT code (102 atoms): 1,061 s on 16 vCPUs (AMD EPYC)."]}